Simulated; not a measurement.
{"material": "amorphous SiO₂/largely crystalline HfO₂ with an oxide layer of 75% Ho and 25% Ti", "family": "dipole layers between amorphous silica and largely crystalline hafnia", "design": {"dopant": "Ti", "codopant": "Ho", "share": 75}, "added_cations_1e14_per_cm2": {"Ho": 5.44, "Ti": 1.81}, "method": "Learned potentials made this structure. NEP89 quenched the two films, and PET-MAD relaxed them, and then, with every mass set to 25 u, melted the middle of the stack at 5000 K, held it at 3200 K for 4.5 ps, cooled it to 1400 K in 9 ps and then to 100 K, and relaxed it. r²SCAN in our DFT code at 500 eV (PAW, Γ point, dipole correction) then relaxed it for up to 12 steps, towards 0.12 eV/Å. Atoms tagged 0 stayed where the potentials put them, and those tagged 2 moved as one body. The undoped stacks' and crystalline oxides' values were calculated beforehand in our DFT code, with the same PAW files. A threshold shift is the vacuum step of a blank, which is the same stack with a layer of HfO₂, less this stack's. The learned potential is poor for open 4f shells, so it melted Y in place of Ho, and only the DFT relaxation tells the two apart. There Ho is trivalent, with its 4f electrons held in the core, so their levels are left out of the gap.", "check_against_measurements": "This method missed its check: for six elements, differences between mean shifts were 0.32 V off, where 0.25 was allowed and predicting no change gives 0.44. That supports a large change's direction, and not its size. The other quantities are unchecked. No measured shift was compared for Ho. Measured with Ti alone, in other stacks: about +0.25 V for 1 nm of its oxide (Maeng et al., Applied Physics Letters 96, 082905, 2010).", "limits": "There is no silicon channel, gate metal or fixed charge, and the layer was put at the interface by hand. The potentials have no explicit long-range electrostatics. PET-MAD's energies favour large dipoles more than r²SCAN's do, so it probably exaggerates differences between layers. The slab's free faces can set its gap. The melt's height is fixed by an assumed volume for each oxide, which the added thickness mostly repeats.", "note": "This is one small glass. Its step scatters from glass to glass by 0.6 to 1.2 V, depending on the layer, so only the mean of many is a prediction. A state's shares are as our DFT code divides it among the atoms, and another division would give other shares.", "caution": "Some of these results are doubtful; see the notes after them.", "zero_of_the_shifts": "The blank only adds HfO₂ to HfO₂, which should shift nothing, yet its vacuum step lies 0.26 ± 0.05 V from that of the stack with no layer, for an unknown cause. So the zero of these shifts is unsure by about that much, and those from the blank were mostly more negative than the measured ones. This layer's mean shift is negative from the blank and positive from the stack with no layer, so the calculation doesn't show which way it moves a threshold.", "threshold_shift_of_all_cells_V": {"mean": -0.199, "standard_error": 0.074, "cells": 127, "mean_from_the_stack_with_no_layer": 0.061}, "r2SCAN": {"vacuum_step_hafnia_less_silica_eV": -1.747, "slab_gap_eV": 3.759, "highest_filled_state_shares": {"O": 0.96, "Si": 0.03, "Hf": 0.0, "Ho": 0.01, "Ti": 0.0}, "lowest_empty_state_shares": {"O": 0.21, "Si": 0.01, "Hf": 0.0, "Ho": 0.01, "Ti": 0.77}, "threshold_shift_V": -0.115, "largest_force_left_eV_per_angstrom": 0.075, "dopants": {"Ho": {"effective_coordination_number": 5.06, "oxygen_bond_angstrom": 2.234, "share_of_its_oxygens_on_Si": 0.44, "share_of_its_oxygens_on_Hf": 0.56}, "Ti": {"effective_coordination_number": 4.16, "oxygen_bond_angstrom": 1.858, "share_of_its_oxygens_on_Si": 0.67, "share_of_its_oxygens_on_Hf": 0.0}}, "Si_O_Si_bridges": 35, "oxygens_on_one_Si": 26, "O_O_bonds": 0}, "structure_from_the_learned_potentials": {"cell_angstrom": [10.5, 10.5, 29.0], "elements": "O O O O Si O Si O O O O O Si O O Si Si Si O Si Si O O O Si O Si O O Si O O O Si O O O O O Si Si O O Si O O O O O Si Si O O O O O O Si Si O Si O O O Si Si O O Si O O Si O Hf Hf O O O O O O O O O O O O Hf O O Hf Hf O O O Hf Hf O O Hf O Hf Hf O Hf Hf Hf Hf O O Hf O Hf O O O O O O O O O O Hf O O O O Hf Hf Hf Hf O O O O Hf O Hf O O Hf O O Ho O Ho O O O O Ho Ho O O Ti O Ti O O O O O Ho Ho", "tags": "010011110010000101000110111100010010000011101100100010111111000110101101212112222211122112221222111211121121112222121111211121222112122222212111111111111111111111111", "positions_angstrom": [[7.958, 3.794, 7.558], [6.331, 8.689, 9.925], [5.118, 6.359, 5.258], [9.864, 5.05, 6.007], [2.888, 9.754, 9.428], [0.613, 3.407, 9.76], [0.132, 3.853, 11.272], [8.036, 7.879, 16.252], [9.252, 0.925, 7.709], [0.346, 1.408, 5.576], [10.301, 2.534, 12.193], [6.62, 9.999, 7.572], [1.799, 3.466, 8.52], [5.679, 4.941, 7.347], [5.818, 0.955, 5.399], [8.305, 6.234, 11.61], [1.825, 1.175, 6.254], [5.602, 6.561, 13.217], [1.164, 7.209, 6.465], [4.845, 2.131, 5.95], [5.746, 4.946, 5.714], [6.527, 3.619, 9.647], [8.535, 1.306, 15.395], [1.703, 10.051, 6.259], [8.92, 0.021, 9.062], [1.228, 0.983, 17.239], [3.442, 8.006, 17.792], [4.22, 6.94, 12.449], [5.318, 7.782, 7.588], [0.31, 5.913, 7.039], [3.46, 8.271, 5.913], [9.29, 4.874, 11.623], [8.858, 8.914, 8.738], [5.643, 9.071, 8.521], [2.863, 8.916, 10.782], [2.117, 8.838, 8.338], [7.311, 4.863, 5.249], [4.976, 3.59, 5.198], [1.847, 2.175, 7.542], [2.095, 8.552, 6.74], [9.386, 7.501, 9.295], [10.006, 0.017, 10.302], [5.588, 10.132, 11.914], [9.296, 1.217, 6.08], [2.563, 7.104, 16.794], [3.192, 3.388, 9.321], [4.357, 10.012, 8.839], [9.771, 6.56, 8.064], [5.048, 5.336, 14.201], [6.4, 3.652, 8.031], [5.002, 7.804, 5.988], [8.697, 2.614, 5.504], [8.188, 6.699, 10.074], [8.28, 0.032, 5.53], [7.515, 0.466, 9.824], [8.098, 9.707, 11.94], [1.294, 4.782, 11.935], [6.802, 9.916, 10.917], [8.721, 6.419, 16.279], [6.839, 6.043, 12.282], [6.719, 10.214, 5.935], [3.318, 1.574, 5.676], [5.481, 2.404, 7.46], [6.976, 2.112, 12.028], [5.974, 2.912, 10.998], [8.514, 4.124, 6.062], [2.456, 0.789, 9.792], [6.064, 8.851, 5.31], [3.344, 2.067, 10.298], [2.872, 9.507, 18.152], [1.253, 4.799, 7.771], [1.211, 1.504, 18.828], [6.377, 2.416, 21.979], [6.28, 8.698, 15.921], [7.841, 2.413, 23.371], [3.234, 10.184, 13.346], [8.207, 4.176, 19.836], [1.124, 5.916, 21.982], [1.124, 9.42, 21.978], [1.126, 2.419, 21.988], [9.099, 9.429, 21.781], [3.888, 7.67, 23.738], [6.716, 10.055, 17.564], [4.652, 1.888, 17.034], [10.223, 6.447, 15.625], [6.694, 4.162, 23.801], [3.851, 9.43, 21.782], [1.492, 5.502, 16.371], [10.425, 10.269, 12.974], [3.886, 4.168, 23.748], [5.264, 7.664, 22.272], [7.846, 5.913, 23.37], [2.765, 2.421, 11.757], [1.449, 7.669, 23.79], [9.102, 2.417, 21.789], [5.258, 0.666, 22.271], [2.8, 2.048, 16.178], [3.314, 4.94, 19.196], [6.004, 7.742, 14.217], [0.008, 0.669, 22.273], [5.961, 10.476, 15.021], [6.132, 4.51, 15.612], [2.289, 9.211, 20.077], [6.699, 7.664, 23.797], [1.841, 5.929, 19.931], [6.614, 1.336, 16.463], [7.846, 9.418, 23.367], [4.256, 3.426, 18.59], [8.18, 0.498, 19.895], [6.251, 2.692, 14.955], [2.596, 5.916, 23.367], [6.373, 9.415, 21.982], [2.595, 2.417, 23.376], [9.134, 4.168, 23.745], [8.513, 5.879, 17.836], [1.442, 0.666, 23.8], [4.94, 7.989, 17.18], [3.394, 2.335, 14.304], [3.319, 7.493, 19.379], [2.761, 3.875, 16.748], [9.133, 0.666, 23.746], [0.52, 4.347, 20.246], [10.286, 3.956, 16.646], [9.821, 4.389, 18.654], [6.691, 0.666, 23.796], [7.455, 2.392, 17.933], [3.884, 0.669, 23.744], [1.445, 4.17, 23.802], [0.011, 7.669, 22.269], [7.4, 2.318, 19.98], [6.726, 9.742, 19.564], [0.01, 4.166, 22.276], [6.251, 7.793, 20.003], [9.101, 5.919, 21.785], [9.138, 7.67, 23.738], [3.853, 5.914, 21.785], [2.595, 9.421, 23.366], [3.851, 2.421, 21.79], [5.258, 4.162, 22.276], [1.522, 7.97, 12.915], [6.375, 5.912, 21.985], [10.072, 2.014, 16.447], [0.922, 7.787, 20.238], [5.643, 3.793, 20.041], [0.353, 6.265, 13.348], [0.909, 1.954, 15.01], [6.684, 5.743, 19.29], [5.58, 0.752, 20.118], [5.094, 3.84, 11.947], [1.952, 5.301, 14.474], [2.626, 2.24, 18.915], [8.705, 1.244, 13.012], [3.275, 4.368, 12.934], [5.56, 4.735, 17.493], [0.028, 7.853, 10.385], [9.896, 9.141, 11.647], [4.915, 1.76, 10.449], [3.14, 8.538, 12.497], [10.269, 2.306, 18.644], [0.721, 5.836, 18.281], [7.846, 5.373, 15.364], [1.06, 0.372, 19.966], [9.109, 7.349, 12.502], [5.08, 1.142, 13.327], [1.592, 1.187, 13.084]]}, "structure_after_r2SCAN": {"cell_angstrom": [10.5, 10.5, 29.0], "elements": "O O O O Si O Si O O O O O Si O O Si Si Si O Si Si O O O Si O Si O O Si O O O Si O O O O O Si Si O O Si O O O O O Si Si O O O O O O Si Si O Si O O O Si Si O O Si O O Si O Hf Hf O O O O O O O O O O O O Hf O O Hf Hf O O O Hf Hf O O Hf O Hf Hf O Hf Hf Hf Hf O O Hf O Hf O O O O O O O O O O Hf O O O O Hf Hf Hf Hf O O O O Hf O Hf O O Hf O O Ho O Ho O O O O Ho Ho O O Ti O Ti O O O O O Ho Ho", "tags": "010011110010000101000110111100010010000011101100100010111111000110101101212112222211122112221222111211121121112222121111211121222112122222212111111111111111111111111", "positions_angstrom": [[7.958, 3.794, 7.558], [6.353, 8.657, 9.904], [5.118, 6.359, 5.258], [9.864, 5.05, 6.007], [2.893, 9.754, 9.436], [0.682, 3.408, 9.797], [0.324, 3.858, 11.337], [8.662, 7.965, 16.113], [9.252, 0.925, 7.709], [0.346, 1.408, 5.576], [10.496, 2.55, 12.283], [6.62, 9.999, 7.572], [1.799, 3.466, 8.52], [5.679, 4.941, 7.347], [5.818, 0.955, 5.399], [8.576, 6.235, 11.685], [1.825, 1.175, 6.254], [5.88, 6.596, 13.219], [1.164, 7.209, 6.465], [4.845, 2.131, 5.95], [5.746, 4.946, 5.714], [6.587, 3.59, 9.627], [9.083, 1.346, 15.276], [1.703, 10.051, 6.259], [8.909, 0.027, 9.041], [1.698, 1.003, 17.232], [4.166, 8.044, 17.638], [4.582, 7.079, 12.402], [5.318, 7.782, 7.588], [0.31, 5.913, 7.039], [3.46, 8.271, 5.913], [9.504, 4.866, 11.63], [8.858, 8.914, 8.738], [5.643, 9.071, 8.521], [2.921, 8.972, 10.821], [2.117, 8.838, 8.338], [7.311, 4.863, 5.249], [4.976, 3.59, 5.198], [1.847, 2.175, 7.542], [2.095, 8.552, 6.74], [9.463, 7.529, 9.295], [10.006, 0.086, 10.261], [5.627, 10.034, 11.913], [9.296, 1.217, 6.08], [3.254, 7.163, 16.659], [3.218, 3.366, 9.303], [4.357, 10.012, 8.839], [9.771, 6.56, 8.064], [5.33, 5.372, 14.193], [6.4, 3.652, 8.031], [5.002, 7.804, 5.988], [8.697, 2.614, 5.504], [8.343, 6.744, 10.175], [8.28, 0.032, 5.53], [7.505, 0.435, 9.811], [8.166, 9.657, 11.906], [1.52, 4.778, 11.952], [6.851, 9.86, 10.907], [9.265, 6.47, 16.192], [7.133, 5.998, 12.37], [6.719, 10.214, 5.935], [3.318, 1.574, 5.676], [5.481, 2.404, 7.46], [7.097, 2.014, 11.96], [6.085, 2.849, 10.965], [8.514, 4.124, 6.062], [2.475, 0.797, 9.79], [6.064, 8.851, 5.31], [3.389, 2.058, 10.293], [3.633, 9.566, 17.994], [1.253, 4.799, 7.771], [1.808, 1.563, 18.784], [7.335, 2.445, 21.847], [6.915, 8.767, 15.788], [8.8, 2.443, 23.24], [3.53, 10.296, 13.439], [8.914, 4.231, 19.741], [2.082, 5.946, 21.851], [2.083, 9.45, 21.847], [2.085, 2.449, 21.857], [10.058, 9.459, 21.65], [4.846, 7.699, 23.606], [7.342, 10.128, 17.425], [5.265, 1.975, 16.923], [10.762, 6.459, 15.556], [7.652, 4.191, 23.669], [4.81, 9.46, 21.651], [2.096, 5.597, 16.26], [10.581, 10.294, 12.891], [4.845, 4.197, 23.617], [6.222, 7.694, 22.141], [8.805, 5.942, 23.239], [2.857, 2.406, 11.778], [2.408, 7.698, 23.659], [10.061, 2.446, 21.658], [6.216, 0.696, 22.139], [3.28, 2.124, 16.173], [4.091, 4.949, 19.111], [6.386, 7.754, 14.211], [0.966, 0.699, 22.142], [6.591, 10.559, 14.863], [6.611, 4.575, 15.458], [3.095, 9.262, 19.931], [7.658, 7.694, 23.665], [2.609, 5.98, 19.762], [7.206, 1.41, 16.33], [8.805, 9.447, 23.236], [4.991, 3.393, 18.549], [9.039, 0.433, 19.678], [6.855, 2.769, 14.813], [3.555, 5.946, 23.236], [7.332, 9.445, 21.851], [3.553, 2.447, 23.245], [10.092, 4.198, 23.613], [9.129, 5.966, 17.763], [2.401, 0.696, 23.668], [5.682, 7.962, 17.096], [3.844, 2.415, 14.294], [4.067, 7.536, 19.226], [3.3, 3.973, 16.647], [10.092, 0.695, 23.614], [1.339, 4.39, 20.11], [10.878, 3.985, 16.645], [10.521, 4.514, 18.597], [7.649, 0.696, 23.665], [8.349, 2.348, 17.731], [4.843, 0.699, 23.613], [2.404, 4.2, 23.671], [0.97, 7.699, 22.138], [8.303, 2.283, 19.815], [7.535, 9.737, 19.398], [0.969, 4.195, 22.145], [7.018, 7.804, 19.902], [10.059, 5.948, 21.654], [10.097, 7.7, 23.607], [4.812, 5.944, 21.653], [3.554, 9.45, 23.235], [4.81, 2.451, 21.659], [6.217, 4.192, 22.144], [2.003, 8.052, 13.098], [7.334, 5.942, 21.854], [10.509, 2.052, 16.506], [1.724, 7.855, 20.108], [6.439, 3.766, 19.914], [0.774, 6.388, 13.301], [1.393, 2.012, 15.056], [7.348, 5.729, 19.157], [6.5, 0.822, 19.975], [5.309, 3.833, 11.935], [2.404, 5.426, 14.365], [3.249, 2.272, 18.723], [8.885, 1.298, 13.004], [3.522, 4.263, 12.934], [6.242, 4.666, 17.397], [0.151, 7.941, 10.325], [9.967, 9.21, 11.573], [4.965, 1.739, 10.457], [3.526, 8.673, 12.494], [10.876, 2.393, 18.72], [1.392, 5.969, 18.191], [8.328, 5.459, 15.304], [1.802, 0.416, 19.919], [9.418, 7.352, 12.536], [5.38, 1.128, 13.331], [1.804, 1.132, 13.158]]}, "notes_on_the_results": {"known_limit": "Where our DFT code holds a lanthanide's 4f shell in the core, it uses pslibrary's PAW files with an added f projector. That projector was set by agreement with VASP, so a repeat in VASP isn't wholly independent. "}, "run_times": ["melt and quench of 2 cells with the learned potential PET-MAD, 64 runs (165 atoms): 2,099 to 6,058 s each on 4 vCPUs (AMD EPYC, Intel Xeon).", "r²SCAN relaxation in our DFT code, 128 runs (165 atoms): 140 to 911 s each on 16 vCPUs (AMD EPYC, Intel Xeon).", "HSE06 single point in our DFT code, 4 runs (165 atoms): 481 to 736 s each on 16 vCPUs (AMD EPYC)."]}